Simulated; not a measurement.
{"formula": "RhPt2Au", "space_group": "P4/mmm", "property": "optical response and colour of a metal", "method": {"name": "r²SCAN", "program": "dft", "known_error": "In our tests on 21 metals, its reflectance near 633 nm missed the measured one by 4 percentage points in the median, but by 19 to 28 in copper, TiN and AuAl₂, and in an earlier test by 38 in VN."}, "notes": ["The spectrum is that of independent particles, without local fields or spin–orbit coupling. The free electrons' damping isn't calculated, but taken as 0.1 eV. The transitions between bands are smeared by 0.1 eV, and their lifetimes, which would smooth peaks and dips, are left out.", "A reflectance is a flat surface's at normal incidence, and the colour is that of its mirror reflection in daylight. They and ε are means over polarisations. The film is free-standing and has that mean ε, and the sunlight is AM1.5G. The sphere is far smaller than the wavelength, and a value for a range is a mean over photon energy.", "r²SCAN puts the filled d bands of Au too high, so any transitions from them begin too low, in a true metal by some tenths of an eV. These are the figures of the magnetic order that is given, and can change much with that order. The plasma energy and colour can be far off if the moments are false.", "The lowest plasmon is taken as the first energy at which ε₁ rises through zero with an ε₂ under 2, or under 5 if that zero is sharp.", "The remaining notes are on the crystal's structure and ground state.", "The magnetic orders were compared without spin–orbit coupling, which is strong on Rh, and can change which is lowest.", "r²SCAN can give a metal moments that are too large, or that the real one lacks, and can choose the wrong order."], "values": {"unscreened_plasma_energy_of_free_electrons_eV": 6.53, "least_unscreened_plasma_energy_over_polarisations_eV": 6.06, "polarisation_of_plasmon_and_onset": "across c", "lowest_plasmon_eV": null, "interband_onset_eV": null, "reflectance_percent": {"450 nm": 67, "550 nm": 70, "633 nm": 73, "650 nm": 73}, "permittivity_at_633_nm": {"ε1": -19, "ε2": 25}, "interband_ε2": {"0.5 eV": 94, "0.75 eV": 78, "1 eV": 63, "1.25 eV": 48, "1.5 eV": 38, "2 eV": 23, "3 eV": 12, "5 eV": 4.7}, "plasmonic_quality_−ε1/ε2_at_633_nm": 0.75, "colour_CIELAB": {"L*": 87, "a*": 1, "b*": 3, "C*": 3}, "sunlight_absorbed_by_an_opaque_piece_percent": 26, "daylight_through_a_10_nm_film_percent": 18, "width_of_hyperbolic_range_eV": 0.0, "absorption_of_a_small_sphere_in_water_um2_per_um3": {"400 to 700 nm": 12, "700 to 1350 nm": 2.6}, "mean_interband_ε2_from_800_to_2500_nm": 63}, "structure": {"cell": {"a": 2.787, "c": 8.013}, "sites": [["Rh", "1a", 0, 0, 0], ["Pt", "2h", 0.5, 0.5, 0.2354], ["Au", "1b", 0, 0, 0.5]], "relaxed_in": "r²SCAN", "starting_structure": "a calculated one from the Alexandria database"}, "ground_state": {"method": "r²SCAN", "program": "dft", "energy_above_hull_meV_per_atom": 35, "magnetic_order": "ferromagnetic"}, "notes_on_the_results": {"notes": ["The free electrons' plasma energy is 6.53 eV (6.7 across c and 6.1 along c). The plasmon is given for light polarised across c, where the crystal conducts best. That polarisation's ε₁ first rises through zero at 6.16 eV, but with an ε₂ of 4.1 that is too damped to count as a plasmon. With such a loss a zero counts only if its width is under a fifth of its energy, and this one's width is 3.88 eV. That polarisation has no plasmon up to 24 eV.", "For light polarised across c, the ε₂ of the transitions between bands is already over 1 at 0.3 eV, the lowest energy that is looked at, so no onset is given.", "At 633 nm, depending on the polarisation, it reflects 75% across c and 70% along c, a contrast of 5 points.", "The absorption of a small sphere of it in water has no strong, clear peak between 0.5 and 5 eV, but rises to 111 μm² per μm³ by 5 eV. The sphere's plasmon needs ε₁ near −3.5 and a small ε₂.", "From 6.16 eV to 6.36 eV, ε₁ is negative for one polarisation and positive for another, and that is the widest of several such stretches. But to count as hyperbolic it has to be larger in size than ε₂ in both, and no such range is 0.05 eV wide. Within that stretch it comes nearest at 6.25 eV, where ε is 0.17 + 4.3i across c and −0.15 + 3.9i along c."]}, "run_times": {"this_property": ["r²SCAN single point with independent-particle optics (4 atoms, 4,624 k-points, 2,312-point k-mesh for the optics, 75 bands, k·p interpolation between the k-points, spin-polarised): 58 s on 16 vCPUs (Intel Xeon)."]}}